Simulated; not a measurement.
{"formula": "La4TeSeS2", "space_group": "P2/m", "property": "band gap", "method": {"name": "HSE06, without phonons or spin–orbit coupling, but for the values that name the coupling", "program": "dft", "known_error": "In our tests HSE06 closed several narrow gaps, of up to 0.3 eV, and an optical one of 0.75 eV. A zero can also be false where the real crystal has a lower symmetry."}, "notes": ["The calculation keeps the crystal's symmetry, so it could miss a gap that needs orbitals or charges to order, or atoms to pair."], "structure": {"cell": {"a": 7.414, "b": 4.263, "c": 7.512, "beta": 109.06}, "sites": [["La", "2m", 0.2513, 0, 0.7241], ["La", "2n", 0.2705, 0.5, 0.2831], ["Te", "1a", 0, 0, 0], ["Se", "1e", 0.5, 0.5, 0], ["S", "1f", 0, 0.5, 0.5], ["S", "1g", 0.5, 0, 0.5]], "relaxed_in": "r²SCAN+rVV10", "starting_structure": "a calculated one from the Alexandria database"}, "values": {"band_gap_eV": 0.0, "band_gap_with_spin_orbit_eV": 0.0}, "ground_state": {"method": "r²SCAN+rVV10", "program": "dft", "energy_above_hull_meV_per_atom": 14, "band_gap_eV": 0.0, "band_gap_with_spin_orbit_eV": 0.0, "magnetic_order": "none"}, "notes_on_the_results": {"notes": ["When HSE06 is made self-consistent with spin–orbit coupling, there is still no gap."]}, "run_times": {"this_property": ["HSE06 single point with band energies (8 atoms, 80 k-points, bands at 12 k-points): 4.8 min on 16 vCPUs (AMD EPYC).", "r²SCAN+SOC single point with band energies (8 atoms, 120 k-points, with a search for the band edges over many further k-points): 47 s on 16 vCPUs (AMD EPYC).", "HSE06+SOC single point with band energies (8 atoms, 80 k-points, bands at 4 k-points): 4.6 min on 16 vCPUs (AMD EPYC).", "r²SCAN single point (8 atoms, 48 k-points): 9 s on 4 vCPUs (AMD EPYC).", "r²SCAN single point (8 atoms, 384 k-points): 10 s on 16 vCPUs (AMD EPYC).", "r²SCAN single point with band energies (8 atoms, 224 k-points, bands at 311 k-points): 19 s on 16 vCPUs (AMD EPYC).", "Together these used 2.9 vCPU-hours."]}}